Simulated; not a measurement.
{"formula": "Mg3ZnSe4", "space_group": "P-43m", "property": "point defect", "of": {"defect": "Mg on Zn's site"}, "method": {"name": "DD-RSH-CAM supercell at one k-point, with the atoms held where r²SCAN+rVV10 left them after a search in PBEsol, and corrected for its size", "program": "VASP 6.6.1, with our DFT code for the band gap and the permittivities, and pydefect 0.10.1 for the correction", "known_error": "This sort of defect wasn't checked systematically, but donors' levels deeper than 0.1 eV were 0.4 eV from measured ones on average, and anion vacancies' 0.2 eV."}, "notes": ["Charges from +2 to −2 were calculated, in a supercell of 48 atoms whose images lie 10.1 Å apart. There, at one mean-value k-point, away from Γ, VASP relaxed 16 defect structures with PBEsol, and then, with r²SCAN+rVV10, the best at each charge that the defect held. A relaxation stops, often at its first step in the second functional, once it is predicted to gain under 4 meV more in the first or 8 meV in the second, and that gain is counted. One that runs out of steps may have up to 50 meV left. The size correction (after Kumagai and Oba) uses a static permittivity of 7.3.", "An electron that might trap itself beside it wasn't sought. This Mg has no valence electron left to give once the defect's charge is 0, so at +2 the further holes are on the host's atoms. Only the nearest neighbours are listed, so longer bonds may be left out.", "The remaining notes are on the crystal's structure and ground state.", "The gap in r²SCAN+rVV10 is typically 20 to 30% too narrow, by our tests."], "caution": "Some of these results are doubtful; see the notes after them.", "structure": {"cell": {"a": 5.857}, "sites": [["Mg", "3c", 0, 0.5, 0.5], ["Zn", "1a", 0, 0, 0], ["Se", "4e", 0.2434, 0.2434, 0.2434]], "relaxed_in": "r²SCAN+rVV10", "starting_structure": "a calculated one from the Alexandria database"}, "values": {"host_band_gap_eV": 4.12, "stable_charges": [2, 0], "further_charges_may_be_stable": true, "transition_levels": [{"charges": "+2/0", "above_valence_band_eV": 0.11, "below_conduction_band_eV": 4.01}]}, "ground_state": {"method": "r²SCAN+rVV10", "program": "our DFT code", "energy_above_hull_meV_per_atom": 31, "magnetic_order": "none"}, "notes_on_the_results": {"notes": ["VASP then ran DD-RSH-CAM on two of the defect's structures and on the perfect cell, with the atoms held. Those are the states that were stable in r²SCAN or might become so, and the hybrid hasn't tested any other charge. The valence-band top is the perfect cell's highest level, moved by r²SCAN's step from its k-point to the true top, and the gap of 4.1 eV is DD-RSH-CAM's by our DFT code. DD-RSH-CAM's share of exact exchange falls from 100% at short range to 21% at long range, which is the inverse of the crystal's electronic permittivity, and is half way between at 0.4 Å.", "As the Fermi level rises through the gap, the defect's charge goes from +2 to 0. (+2/0) lies 0.11 eV above the valence-band top and 4.01 eV below the conduction-band bottom. It takes more than one electron at once, and there the charge +1 lies at most 0.11 eV higher (which is what a free hole adds to the charge of 0), so the size of any negative U isn't known. No negative state was found to be stable in the gap.", "Counting from the valence-band top, the study from r²SCAN+rVV10's energies, in HSE06's gap of 3.2 eV, has no level in the gap.", "At a charge of 0, it has 4 Se at 2.57 Å, where Zn had 4 Se at 2.47 Å. At a charge of +2, it has 4 Se at 2.46 to 2.62 Å, where Zn had 4 Se at 2.47 Å, and lies 0.6 Å off the site, and 2 Se atoms have moved 0.8 to 0.9 Å off their sites, and two Se have formed a bond of 2.44 Å.", "That near the valence-band top, and at so high a charge, (+2/0) may not lie in the gap at all, given the error of the correction for the cell's size."]}, "run_times": {"this_property": ["Our DFT code, r²SCAN DFPT permittivity and Born charges with their ground state (8 atoms, 5×5×5 k-mesh, further k-points of its own for the field's response): 39 s on 4 vCPUs (Intel Xeon Platinum 8259CL).", "Our DFT code, RPA@r²SCAN dielectric matrix at one q-point with its ground state (8 atoms, 4 k-points, 838 empty bands, 150 eV screening cutoff): 11 s on 16 vCPUs (AMD EPYC).", "Our DFT code, DD-RSH-CAM single point (8 atoms, 54 k-points): 12 s on 16 vCPUs (AMD EPYC).", "Our DFT code, r²SCAN single point, 2 runs (8 atoms): 7 s (54 k-points) and 27 s (256 k-points) on 4 vCPUs.", "Our DFT code, r²SCAN single point with band energies, 3 runs (8 atoms): from 4 s (54 k-points, bands at 2 k-points) to 9 s (54 k-points, bands at 19 k-points) on 4 vCPUs, summing to 21 s.", "Our DFT code, HSE06 single point (8 atoms, 54 k-points): 9 s on 16 vCPUs (AMD EPYC).", "Our DFT code, r²SCAN DFPT Γ-point phonons, permittivity and Born charges with their ground state (8 atoms, 5×5×5 k-mesh, further k-points of its own for the field's response): 71 s on 4 vCPUs (Intel Xeon 6975P-C).", "pydefect, finite-size charge corrections, 20 runs: 2 to 5 s each on 4 vCPUs (AMD EPYC), summing to 58 s.", "Its runs, timed or not, include those on the perfect crystal, and the semilocal search for the defect's structures."]}}